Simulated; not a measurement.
{"formula": "Pd5RhTe12", "space_group": "C2/m", "property": "plasma frequency and Fermi velocity", "method": {"name": "r²SCAN+rVV10", "program": "The DFT code and BoltzTraP2 26.3.1", "known_error": "In our tests on 28 metals, its plasma frequencies missed the measured ones by 13% in the median and were mostly too high, most of all in the magnets Fe and FeSn, at 1.7 and 2.6 times the measured."}, "notes": ["BoltzTraP2 interpolated the bands from 2823 irreducible k-points. The sums over the Fermi surface are at 300 K, without spin–orbit coupling. The plasma frequency is Drude's, unscreened. All electrons are taken to have one mean free path λ, which isn't calculated. Correlations that make electrons heavier are left out."], "structure": {"cell": {"a": 6.931, "b": 12.007, "c": 11.266, "beta": 101.6}, "sites": [["Pd", "2a", 0, 0, 0], ["Pd", "4g", 0, 0.3336, 0], ["Pd", "4h", 0, 0.1666, 0.5], ["Rh", "2d", 0, 0.5, 0.5], ["Te", "4i", 0.1317, 0, 0.3774], ["Te", "4i", 0.2925, 0, 0.8732], ["Te", "8j", 0.1242, 0.3359, 0.3775], ["Te", "8j", 0.2081, 0.1663, 0.126]], "relaxed_in": "r²SCAN+rVV10", "starting_structure": "a calculated one from the Alexandria database"}, "values": {"plasma_frequency_eV": 2.94, "rms_fermi_velocity_1e5_m_per_s": 4.54, "resistivity_times_mean_free_path_1e-16_ohm_m2": 29.6, "lowest_plasma_frequency_eV": 2.66, "highest_plasma_frequency_eV": 3.19, "resistivity_times_mean_free_path_along_best_axis_1e-16_ohm_m2": 26.8, "resistivity_times_mean_free_path_along_worst_axis_1e-16_ohm_m2": 33.1}, "ground_state": {"method": "r²SCAN+rVV10", "program": "dft", "energy_above_hull_meV_per_atom": 30, "magnetic_order": "none"}, "notes_on_the_results": {"notes": ["The plasma frequency is 3.19 eV along a, 2.95 along b and 2.66 normal to the ab plane, with a root mean square of 2.94. On their own k-mesh, these sums have 0.41 states per eV and atom at the Fermi level.", "The resistivity times λ is 26.8 × 10⁻¹⁶ Ω m² at 7° from a, 29.5 along b and 33.1 at 7° from the normal to the ab plane, with a harmonic mean of 29.6."]}, "run_times": {"this_property": ["r²SCAN+rVV10 single point with band energies, 13 runs (18 atoms, 120 k-points): from 25 s (bands at 55 k-points) to 3.1 min (bands at 320 k-points) on 16 vCPUs, summing to 23 min.", "BoltzTraP2, band interpolation and Boltzmann transport, 5 runs (18 atoms): from 4 s (9 bands, 55 irreducible k-points) to 54 s (10 bands, 2,823 irreducible k-points) on 4 vCPUs (AMD EPYC), summing to 74 s.", "Together these used 6.1 vCPU-hours."]}}